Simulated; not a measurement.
{"formula": "Pb4InSb3O13", "space_group": "R3m", "property": "spin–orbit splittings at the band edges", "method": {"name": "r²SCAN with spin–orbit coupling", "program": "dft", "known_error": "In our tests on 11 semiconductors with no atom heavier than tellurium, r²SCAN's split-off energies were typically 5% under the measured ones (in Carrier and Wei, arXiv:cond-mat/0403409), while its gaps are usually too narrow, and its spin splittings have had only one test against measurement (Sakano et al., arXiv:1205.3005)."}, "notes": ["The bands, and so the gap, were made self-consistent with spin–orbit coupling, with no atom moved.", "Coordinates of k are in the reciprocal axes of the conventional cell.", "The remaining notes are on the crystal's structure and ground state.", "The gap of an oxide of Zn, Cd, In or tetravalent Sn in r²SCAN is often half the real one.", "With spin–orbit coupling a gap in r²SCAN is usually too narrow, so it needn't be nearer the real one than the gap without."], "structure": {"cell": {"a": 7.522, "c": 18.351}, "sites": [["Pb", "3a", 0, 0, 0], ["Pb", "9b", 0.1668, 0.8332, 0.8303], ["In", "3a", 0, 0, 0.4972], ["Sb", "9b", 0.1672, 0.8328, 0.3303], ["O", "3a", 0, 0, 0.8763], ["O", "9b", 0.1304, 0.8696, 0.6817], ["O", "9b", 0.1426, 0.8574, 0.4357], ["O", "9b", 0.193, 0.807, 0.2259], ["O", "9b", 0.2019, 0.7981, 0.9782]], "relaxed_in": "r²SCAN", "starting_structure": "a calculated one from the Materials Project"}, "values": {"r²SCAN_gap_without_the_coupling_eV": 1.76, "r²SCAN_gap_with_the_coupling_eV": 1.64, "valence_top_at": "near k = (0.33, 0, 1.33)", "conduction_bottom_at": "Γ", "valence_spin_splitting_meV": 1, "conduction_spin_splitting_meV": 0, "conduction_spin_splitting_coefficient_α_eV_Å": "under 0.05"}, "ground_state": {"method": "r²SCAN", "program": "dft", "energy_above_hull_meV_per_atom": 0, "magnetic_order": "none"}, "notes_on_the_results": {"notes": ["Without the coupling, neither edge is a threefold level that lies clear of the other bands, so no split-off energy is given.", "Spins at the valence edge: the band's two branches lie within 1 meV of each other. The edge is a valley away from the k-points at which time reversal makes them meet, so it has no linear coefficient.", "Spins at the conduction edge: the band's two branches lie within 1 meV of each other. Near Γ they have no splitting that is linear in k, or one with a coefficient under 0.05 eV Å. The fit gives about 0.045, which is too small to be resolved here."]}, "run_times": {"this_property": ["r²SCAN+SOC single point with band energies (21 atoms, 3×3×3 k-mesh, with a search for the band edges over many further k-points): 72 s on 16 vCPUs (Intel Xeon)."]}}